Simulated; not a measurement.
{"material": "amorphous Al₄₇B₃₁Y₂₂ oxide", "family": "silicate glasses and oxynitrides", "design": {"base": "Al", "second": "B", "second_percent": 31, "third": "Y", "third_percent": 22, "fourth": null, "fourth_percent": 0, "nitrogen": 0}, "nominal_atomic_percent": {"Al": 18.8, "B": 12.4, "O": 60.0, "Y": 8.8}, "method": "One cell of this glass, which learned potentials quenched from the melt and DFT then relaxed. One cell's values scatter about the glass's. Springs kept the hot anions from pairing. So fast a quench leaves more disorder than a real glass has, and the composition may really crystallise or unmix. VASP then calculated the cells in r²SCAN+rVV10 at one k-point, without spin. A cell counts as relaxed if no force is over 0.15 eV/Å. A learned potential proposes how the ions follow a strain or a field, and directions in which it slides are pinned. That can leave one cell's modulus a fifth too high. The moduli are Voigt's averages, an upper bound. Neighbours are counted within 1.32 times the cation's usual distance to its three nearest anions, and their means are over the cations. The mean bond length averages each kind of bond's median. The formation energy is from the elements' crystals and molecules, whose runs had their own cutoff and k-meshes, with no correction. The electrons' responses are plain r²SCAN's. The spectrum is of independent electrons on a finer mesh, with the empty bands raised by HSE06's shift. Tauc's line is fitted where α is 30,000 to 200,000 per cm, and no gap is given where it ends well below the cells' lowest transitions. The index is at 633 nm, from ε∞ in a finite field, with that spectrum's dispersion.", "check_against_measurements": {"summary": "Against measurements on dense films and bulk glasses of oxides and oxynitrides, this method's mean error, and its root-mean-square error in a change, were: density 1% low and 5% (45 cases); Young's modulus 18% low and 21% (29 cases); index 1% high and 3% (34 cases); dielectric constant κ 3% low and 37% (76 cases); Tauc gap 13% low and 23% (31 cases, and 1 with no value). Over amorphous materials of all sorts, they were 1% high and 2% for 50 bond lengths, and 1% high and 13% for 53 coordination numbers. No formation energy or thermal conductivity was compared.", "properties": {"density": {"bar": "met", "least_change_taken_as_resolved": "12%"}, "Young's modulus": {"bar": "missed, with an error in a change of 21% (23% among films), against a bar of 11% and 64% for predicting no change", "least_change_taken_as_resolved": "26%"}, "refractive index": {"bar": "missed, with an error in a change of 4.1% among films, against a bar of 3.5% and 19% for predicting no change", "least_change_taken_as_resolved": "7%"}, "dielectric constant κ": {"bar": "missed, with an error in a change of 37% (45% among films), against a bar of 15% and 90% for predicting no change", "least_change_taken_as_resolved": "57%"}, "Tauc gap": {"bar": "missed, with an error in a change of 23%, against a bar of 9% and 39% for predicting no change", "least_change_taken_as_resolved": "26%"}, "mean bond length": {"bar": "missed, with an error in a change of 2.7% among films, against a bar of 2% and 22% for predicting no change", "least_change_taken_as_resolved": "4%"}, "mean coordination number": {"bar": "missed, with an error in a change of 13% (15% among films), against a bar of 10% and 69% for predicting no change", "least_change_taken_as_resolved": "17%"}}}, "atoms_in_the_cell": {"Al": 19, "B": 12, "O": 60, "Y": 9}, "density_g_per_cm3": 3.367, "youngs_modulus_gpa": 110.159, "mean_coordination": 4.6, "mean_bond_length_angstrom": 1.881, "formation_energy_ev_per_atom": -3.188, "static_dielectric_constant": 8.706, "refractive_index": 1.69, "tauc_gap_ev": 6.399, "bulk_modulus_gpa": 77.751, "shear_modulus_gpa": 43.58, "electronic_dielectric_constant": 2.811, "hse06_gap_between_levels_at_gamma_ev": 5.266, "failures": [], "structure_from_the_learned_potential": {"cubic_cell_side_angstrom": 10.593, "positions_angstrom": {"Al": [[4.791, 5.692, 2.021], [7.567, 9.414, 8.759], [0.919, 0.345, 4.485], [9.923, 2.683, 2.925], [3.953, 7.923, 2.925], [2.928, 3.959, 10.194], [5.08, 10.527, 9.014], [1.541, 4.266, 4.828], [6.402, 2.275, 8.82], [1.867, 2.168, 2.184], [5.779, 3.439, 6.458], [7.143, 4.184, 3.431], [4.242, 3.105, 3.703], [4.066, 5.897, 7.81], [4.588, 1.947, 0.927], [10.015, 9.279, 10.021], [9.726, 6.888, 1.304], [9.949, 5.658, 3.818], [9.27, 8.632, 6.623]], "B": [[7.891, 5.045, 0.328], [0.881, 7.637, 7.656], [7.075, 10.13, 5.775], [3.108, 6.619, 5.207], [3.07, 9.983, 1.53], [10.065, 5.956, 6.538], [0.234, 1.122, 7.111], [5.765, 7.769, 9.067], [7.871, 9.017, 1.128], [6.072, 4.219, 0.218], [10.189, 8.606, 3.976], [0.653, 4.575, 1.283]], "O": [[8.176, 2.583, 3.092], [9.144, 8.949, 4.82], [4.37, 0.753, 10.328], [2.509, 0.383, 5.191], [5.047, 1.861, 2.623], [5.8, 9.046, 9.56], [0.398, 3.236, 1.551], [0.458, 1.377, 3.139], [2.836, 5.466, 4.583], [8.201, 5.607, 3.575], [2.75, 9.21, 0.444], [0.514, 8.42, 6.574], [4.604, 7.094, 8.997], [7.34, 3.197, 7.66], [7.52, 9.388, 6.846], [8.913, 6.867, 6.496], [4.961, 2.518, 7.861], [5.441, 5.114, 7.064], [2.268, 2.653, 9.152], [10.381, 0.899, 5.787], [7.035, 4.842, 9.836], [2.462, 3.13, 3.594], [3.849, 10.398, 7.811], [9.113, 5.519, 0.259], [9.341, 9.104, 8.376], [5.946, 2.807, 10.542], [10.174, 2.119, 7.783], [2.526, 0.657, 1.586], [3.32, 7.821, 4.556], [5.544, 7.105, 2.839], [1.73, 3.518, 6.392], [7.011, 7.44, 8.623], [6.388, 9.519, 4.746], [6.745, 0.558, 8.755], [9.543, 4.651, 6.964], [5.302, 4.433, 3.174], [0.117, 7.825, 0.221], [4.838, 4.877, 0.419], [1.325, 0.467, 7.567], [7.096, 4.539, 1.374], [7.407, 9.749, 2.171], [7.375, 0.87, 5.586], [2.901, 5.176, 8.89], [0.382, 6.349, 7.723], [3.946, 9.579, 2.482], [8.09, 7.68, 1.391], [0.718, 9.305, 3.881], [0.188, 5.544, 2.144], [8.254, 9.51, 10.512], [3.164, 3.004, 1.073], [0.264, 5.906, 5.319], [1.421, 4.909, 0.212], [3.319, 6.677, 1.798], [10.383, 3.841, 4.175], [9.891, 7.485, 3.175], [3.198, 6.797, 6.576], [1.787, 8.181, 8.507], [7.054, 3.785, 5.196], [4.607, 2.695, 5.337], [0.191, 0.133, 10.399]], "Y": [[6.711, 0.749, 3.445], [8.813, 2.647, 6.049], [3.146, 1.851, 6.824], [2.081, 0.427, 9.713], [7.545, 5.513, 7.686], [2.319, 7.169, 10.419], [0.779, 4.052, 8.224], [2.647, 9.177, 6.43], [7.463, 7.809, 3.592]]}}, "structure_relaxed_by_dft": {"cubic_cell_side_angstrom": 10.582, "positions_angstrom": {"Al": [[4.769, 5.691, 2.03], [7.568, 9.411, 8.758], [0.93, 0.352, 4.464], [9.887, 2.668, 2.906], [3.949, 7.927, 2.928], [2.935, 3.961, 10.175], [5.09, 10.522, 9.012], [1.531, 4.264, 4.821], [6.413, 2.281, 8.815], [1.853, 2.172, 2.171], [5.78, 3.441, 6.451], [7.127, 4.174, 3.42], [4.221, 3.113, 3.703], [4.068, 5.901, 7.807], [4.571, 1.952, 0.926], [10.008, 9.277, 10.013], [9.707, 6.878, 1.303], [9.938, 5.647, 3.804], [9.264, 8.627, 6.614]], "B": [[7.877, 5.034, 0.325], [0.888, 7.626, 7.646], [7.061, 10.12, 5.784], [3.103, 6.618, 5.204], [3.085, 9.983, 1.536], [10.064, 5.943, 6.525], [0.241, 1.111, 7.101], [5.776, 7.751, 9.072], [7.858, 8.998, 1.14], [6.05, 4.218, 0.222], [10.183, 8.605, 3.964], [0.641, 4.569, 1.267]], "O": [[8.142, 2.571, 3.093], [9.138, 8.951, 4.815], [4.37, 0.736, 10.336], [2.519, 0.397, 5.172], [5.018, 1.873, 2.623], [5.809, 9.039, 9.547], [0.381, 3.232, 1.537], [0.448, 1.375, 3.123], [2.838, 5.453, 4.592], [8.191, 5.593, 3.561], [2.751, 9.201, 0.453], [0.515, 8.407, 6.562], [4.614, 7.076, 9.008], [7.348, 3.198, 7.649], [7.527, 9.387, 6.855], [8.909, 6.861, 6.472], [4.973, 2.515, 7.855], [5.44, 5.117, 7.061], [2.285, 2.642, 9.13], [10.382, 0.892, 5.771], [7.011, 4.842, 9.822], [2.446, 3.134, 3.584], [3.877, 10.383, 7.791], [9.102, 5.505, 0.253], [9.347, 9.095, 8.372], [5.923, 2.807, 10.528], [10.163, 2.105, 7.774], [2.527, 0.662, 1.601], [3.282, 7.827, 4.543], [5.531, 7.092, 2.855], [1.714, 3.502, 6.381], [7.027, 7.429, 8.621], [6.364, 9.486, 4.77], [6.758, 0.566, 8.768], [9.539, 4.64, 6.956], [5.289, 4.426, 3.169], [0.109, 7.824, 0.223], [4.814, 4.879, 0.424], [1.338, 0.456, 7.557], [7.081, 4.529, 1.376], [7.401, 9.735, 2.188], [7.35, 0.875, 5.581], [2.898, 5.166, 8.867], [0.391, 6.334, 7.713], [3.987, 9.582, 2.473], [8.067, 7.656, 1.398], [0.725, 9.302, 3.857], [0.182, 5.543, 2.13], [8.254, 9.496, 10.513], [3.145, 3.003, 1.063], [0.276, 5.882, 5.302], [1.415, 4.899, 0.196], [3.304, 6.68, 1.806], [10.363, 3.83, 4.153], [9.878, 7.477, 3.17], [3.216, 6.806, 6.572], [1.787, 8.18, 8.501], [7.045, 3.8, 5.192], [4.605, 2.699, 5.33], [0.196, 0.144, 10.389]], "Y": [[6.642, 0.723, 3.451], [8.81, 2.645, 6.027], [3.15, 1.855, 6.82], [2.085, 0.419, 9.699], [7.549, 5.505, 7.67], [2.31, 7.169, 10.416], [0.771, 4.034, 8.226], [2.654, 9.183, 6.419], [7.451, 7.786, 3.612]]}}, "run_times": ["melt and quench on the learned potential PET-MAD-S 1.6 (with VASP's single points, to correct its pressure), 6 runs (100 atoms): 7,462 to 7,726 s each on 4 vCPUs (AMD EPYC).", "r²SCAN+rVV10 relaxation in VASP, 6 runs (100 atoms): 252 to 440 s each on 16 vCPUs (AMD EPYC).", "r²SCAN response to a field in VASP, 4 runs (100 atoms): 1,073 to 1,532 s each on 16 vCPUs (AMD EPYC, Intel Xeon).", "r²SCAN+rVV10 force constants in VASP, 4 runs (100 atoms): 244 to 548 s each on 16 vCPUs (AMD EPYC, Intel Xeon).", "r²SCAN+rVV10 elastic constants in VASP, 5 runs (100 atoms): 565 to 1,120 s each on 16 vCPUs (AMD EPYC, Intel Xeon).", "HSE06 levels in VASP, 4 runs (100 atoms): 105 to 192 s each on 16 vCPUs (AMD EPYC, Intel Xeon).", "r²SCAN optical spectrum in VASP, 4 runs (100 atoms): 488 to 763 s each on 16 vCPUs (AMD EPYC).", "r²SCAN+rVV10 elastic constants in VASP, with no result: 696 s on 16 vCPUs (Intel Xeon)."]}